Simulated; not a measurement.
{"formula": "Mn3RhPt12", "space_group": "P4/mmm", "property": "Bader charges", "method": {"name": "r²SCAN, with Bader's analysis of the density", "program": "our DFT code", "known_error": "In our tests on over 100 crystals, our DFT code's and VASP's mean charges of an element differed by 0.01 e in the median, and by about 0.3 e at most, in perchlorates, where our DFT code's match a calculation with all the electrons."}, "notes": ["Sites are numbered by element in the order of the structure's list, and are given only where an element's atoms differ by 0.05 e or more.", "A Bader charge is not an oxidation state: in a salt it's usually smaller, and in an alloy it also counts how the atoms share the space.", "Our own script averages the atoms' charges, and gives any maximum of the density on a bond between two like atoms of a non-metal or metalloid to those atoms.", "Electrons between the atoms, as in an electride, count as an atom's unless the density has a maximum there.", "The values leave out spin–orbit coupling.", "The remaining notes are on the crystal's structure and ground state.", "The magnetic orders were compared without spin–orbit coupling, which is strong on Rh, and can change which is lowest.", "r²SCAN can give a metal moments that are too large, or that the real one lacks, and can choose the wrong order."], "caution": "The crystal's structure or ground state is in some doubt; see the notes after the results.", "structure": {"cell": {"a": 3.907, "c": 15.692}, "sites": [["Mn", "1a", 0, 0, 0], ["Mn", "2g", 0, 0, 0.249], ["Rh", "1b", 0, 0, 0.5], ["Pt", "1c", 0.5, 0.5, 0], ["Pt", "1d", 0.5, 0.5, 0.5], ["Pt", "2h", 0.5, 0.5, 0.2497], ["Pt", "4i", 0, 0.5, 0.1249], ["Pt", "4i", 0, 0.5, 0.3744]], "relaxed_in": "r²SCAN", "starting_structure": "a calculated one from the Alexandria database"}, "values": {"mean_charges_e": {"Mn": 1.13, "Rh": 0.31, "Pt": -0.31}, "charges_of_unlike_sites_e": {"Pt1": -0.38, "Pt2": -0.13, "Pt3": -0.36, "Pt4": -0.37, "Pt5": -0.24}, "mean_basin_volumes_Å3": {"Mn": 9.5, "Rh": 13.4, "Pt": 16.5}}, "ground_state": {"method": "r²SCAN", "program": "our DFT code", "energy_above_hull_meV_per_atom": 10, "magnetic_order": "ferrimagnetic", "kind_of_order_is_decided_in_this_method": false}, "notes_on_the_results": {"notes": ["The remaining notes are on the crystal's structure and ground state.", "The magnetic order is undecided, since the lowest states are too close to rank with confidence.", "In its magnetic order, a distortion shifts atoms by up to 0.02 Å, which is averaged out in the structure that is given."]}, "run_times": {"this_property": ["Our DFT code, r²SCAN single point with Bader charges (32 atoms, 576 k-points, spin-polarised): 7.8 min on 16 vCPUs (Intel Xeon)."]}}